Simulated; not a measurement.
{"title": "Selective deposition: HfCl₄ [hafnium tetrachloride] on a layer of the inhibitor SiMe₂(NMe₂)₂ [bis(dimethylamino)dimethylsilane] on bare C54-TiSi₂(001)", "layer": {"each_molecule_binds_by": "SiMe₂(NMe₂)₂ → SiC₄H₁₂N* + C₂H₆N*", "molecules_in_the_full_cell": 2, "molecules_per_nm2": 1.3, "note": "The layer is taken as given here, whether or not it would form and last at a process's temperature."}, "notation": "A star marks what is bound to the surface, and an inhibitor's group is written as its formula in square brackets.", "series": [{"series": "Selective deposition: HfCl₄ [hafnium tetrachloride] on a layer of SiMe₂(NMe₂)₂ [bis(dimethylamino)dimethylsilane] on each surface", "what_changes": "the surface"}, {"series": "Selective deposition: each precursor on a layer of SiMe₂(NMe₂)₂ [bis(dimethylamino)dimethylsilane] on bare C54-TiSi₂(001)", "what_changes": "the precursor"}, {"series": "Selective deposition: HfCl₄ [hafnium tetrachloride] on a layer of each inhibitor on bare C54-TiSi₂(001)", "what_changes": "the inhibitor"}], "method": {"slab": "The slab was cut from the bulk crystal, with 4 atomic layers. The lowest 2 are held at the bulk's places. Learned potentials proposed the layer's packing. For this record DFT relaxed all but the 48 held atoms of the slab's 150 (Ti₃₂Si₆₆C₁₂H₃₆N₄), in a periodic cell of 12.55 by 12.62 Å at 98° (1.57 nm²) that is 25 Å high. Those atoms and that height are the full layer's.", "dft": "Plane-wave PAW DFT, with a cutoff of 510 eV (around which the plane waves fade out), a 2×2 mesh of k-points shifted from Γ by 0.5 and 0.5 of a step, Gaussian smearing of 0.2 eV and a dipole correction. Each gas is one molecule in a box, at the same cutoff. Structures were converged on r²SCAN+rVV10's own forces, to 0.05 eV/Å, or at worst 0.1, unless a doubt says otherwise, by our optimiser, in which a learned potential only chooses the next point. Each energy is then a single point with a search for lower electronic states, magnetic ones included. The values in optB88-vdW and rev-vdW-DF2 are such single points on r²SCAN+rVV10's structures, and not those methods' own minima or saddles.", "search": "The structures were proposed by the potential PET-MAD (PET-MAD-S 1.6, learned from r²SCAN without spin), with D3(BJ) added. For binding, the whole precursor was dropped on the layer from up to 32 starts, and the lowest were briefly annealed with the layer. A reaction's own start counts as bound too, unless the potential's way in to it has a hump that would hinder it. A lower start behind such a hump is noted, or listed as a reaction if it binds by over 1.8 eV. Each search's energies count from the lowest, in DFT, of a few forms of the layer alone, among them any lower one that it had itself made. These reactions were searched, unless a note says otherwise: the sort that is fastest on the clean face and up to two others, at the roomiest places that the layer leaves, and the likeliest of a few sorts of attack on the inhibitor. For each, the precursor was lowered into the layer from up to 32 starts, held with its bonds half made, and annealed. The lowest structures were climbed to saddles, or scanned along those bonds. Where the top was low, the precursor was also drawn back out by stages, to look for a higher point on its way in. DFT then converged the best path's top and its products, but didn't follow the path between them. A saddle has a negative curvature in DFT along the reacting bonds, and may have soft unstable motions besides. Where none was reached, the top is a structure that springs held, without the springs' energy, which can lie above or below the true saddle. Where the way in has a top too, the values are for the one whose free energy at 500 K is estimated to be higher, and each rate takes whichever is higher by its own method and temperature. A second learned potential also annealed some of the best structures, and its structure is used where DFT found that clearly lower. A lower pose or path, or another reaction altogether, may exist.", "states": "All of these are r²SCAN+rVV10's, unless a key names another method. An atom's number is its place in the cell, and a bonded neighbour is any atom within about 1.3 times the sum of the covalent radii, which at a saddle can be a mere contact. Energies count from the surface before the step, with any arriving gas far away. Bader's charges are left out where their basins were doubtful, and on a slab with covalent bonds between like atoms, where their signs can mislead. Löwdin's are on another scale, and are too positive by the electrons that their orbitals miss, as their mean shows. The dipole is the whole cell's, and is positive where its positive end is on top. The room above a site is the mean distance to the inhibitors' nearest heavy atom from points 1.5, 3 and 4.5 Å above it, each counted up to 6 Å. Positions are those of the precursor and the atoms that hold it, with the vacuum along +z.", "rates": "Rates are by transition-state theory, from each named method's energies on r²SCAN+rVV10's structures, with a value for each temperature. The spread is the range of the methods' logarithms. rev-vdW-DF2 and optB88-vdW are close kin, so their agreement shows little. Gases are ideal, with their translation, rigid rotation, symmetry number and spin. Vibrations from the clean face are r²SCAN+rVV10's harmonic ones for the same sort of state without the inhibitor, so they leave out any entropy that crowding takes. Estimated vibrations come from a rule of ours, which turns a gas's rigid motions into soft vibrations and is fitted to calculated ones, so their prefactors are only typical ones. On 919 calculated states, most of them outside that fit, it misses the free energy's thermal part by 12% on average (about 13-fold in a rate at 280 °C), and by far more with bulky ligands, so it's shifted to match a like calculated state where there is one. Every site is taken to cover 0.2 nm², to match the calculated one, to ignore its neighbours and to trap each molecule that strikes it while it's empty. Desorption follows from that by detailed balance. “At once” marks a constant over kT/h, about 10¹³ s⁻¹, where this theory fails and no spread is given. A reaction's rate is how fast an unreacted site is converted for good, if that were its only reaction. A product can fall back until its by-product leaves, or until a further step uses it up, which is assumed to take a second. Only the time that a site spends unreacted is counted, unless a reaction's note says otherwise, so a rate can exceed that step's. The rate includes the wait for a molecule, so it can't exceed the collisions, and methods that all reach that limit may still differ on the barrier. Tunnelling, other conformers and a weakly bound molecule's free gliding are left out, so the spread isn't the whole error. These are single steps on an ideal face, and not rates of growth."}, "known_errors": ["This method's transition states missed our check against measurements: r²SCAN+rVV10 put 18 of 19, mostly of small molecules on silicon and metals, lower against the gas than experiments do, and was off by 0.38 eV on average (76% of their mean size, or 3.7 decades in a rate at 250 °C), and rev-vdW-DF2 by 0.30 eV (59%). A second check judged r²SCAN+rVV10's mean errors by pass marks that we fixed beforehand. Its measurements are mostly of small molecules, and its desorptions mostly of weakly bound ones, near 200 K. The 55 free-energy barriers to desorption from metals were 22% off, mostly too high, which passes, but is no better than guessing one value for all (rev-vdW-DF2 was 30% off, mostly too low, and misses). Without Au and Ag r²SCAN+rVV10's error is 32%, which would miss. The 31 on bare oxides and graphite were 18% off, which passes (rev-vdW-DF2 was 29% off, and misses). The 20 prefactors of desorption were 1.5 decades off, mostly too high, which only just passes, but is no better than guessing one value for all. The 16 free-energy barriers to a first reaction on metals were 26% off, mostly too low, which misses (rev-vdW-DF2 was 26% off, mostly too low, and misses). The 14 free-energy barriers to a layer's decomposition on metals were 51% off, mostly too high, which misses, and is no better than guessing one value for all (rev-vdW-DF2 was 50% off, and misses). The worst was four times too high, in a perfect layer that left its fragments no free site, and 3 more layers gave no value. The 10 chances that a precursor reacts at a collision were 4.2 decades off, too high in 8, which misses, and is no better than guessing one value for all (rev-vdW-DF2 was 4.0 decades off, too high in 8, and misses). About half of those references are our estimates from the dose that saturates a face, whereas the calculation is for its best site. The 12 chances that H₂ or CH₄ reacts at a collision with a metal were 1.6 decades off, too high in 12, which passes (rev-vdW-DF2 was 1.0 decades off, too high in 10, and passes). The 43 full layers' densities were 27% off, which misses. On metals the outcome was right for 42 of 43 molecules that react on heating, and 18 of 27 that leave whole, which misses. Another 5 of its slowest cases hadn't ended. No rate was checked for a precursor of Mo, Ru or Hf, on a native oxide, or for any precursor on a layer.", "The layer is one packing in a small periodic cell, on an ideal slab, and a missing molecule repeats in every cell. A real layer has a range of gaps, and boundaries and dirt, and can spread aside to make room. A co-reactant can also change it, as by hydrolysing a silane's remaining ligands. So these numbers don't say whether a real film grows. No barrier in a layer has been checked against a measurement.", "Forty cases on layers were searched again, from another seed and with twice the effort. In r²SCAN+rVV10, 76 bound states moved by 0.06 eV on average (5% of the binding), and three were lower by 0.2 to 0.9 eV. 126 reactions' tops moved by 0.15 eV (13% of their mean distance from the gas's level): 12 were lower by 0.2 to 1.3 eV, and 14 higher by 0.2 to 1.0. So the fastest rate at 250 °C moved over a hundredfold on 17 of 75 faces. Both searches share their potentials and their rules for sites, and can miss the same path.", "Outside the rates, energies are electronic ones, extrapolated to no smearing, with no zero-point, thermal or entropy terms and no spin–orbit coupling. They hold for this slab and coverage, and the slab's size wasn't varied for this case.", "These are calculated steps on ideal slabs, and no forecast of whether or where a film grows, even where the methods agree. A rule that we built on such steps called 22 of 50 published cases of selective deposition rightly (44%), where always saying “no selectivity” gets 25.", "The TiSi₂(001) slab isn't in its lowest form. The values here count from the slab as it was prepared, unless they say otherwise. We didn't test whether a state has taken a lower form."], "on_the_full_layer": {"the_layer_alone": {"room_above_the_roomiest_site_Å": 3.1, "loewdin_charges_e": {"mean of all atoms": 0.06}, "work_function_eV": 2.92, "dipole_e_Å": 0.83}, "binding": {"value": {"quantity": "adsorption energy of the whole precursor, which is negative where it binds", "eV": {"r²SCAN+rVV10": -0.46, "optB88-vdW": -0.49, "rev-vdW-DF2": -0.32}, "agreement": "The slab's 3 methods with dispersion agree on the sign, and span 0.17 eV, or 37% of r²SCAN+rVV10's value."}, "held_by": "bonding of its Cl to the face's Ti and bonding of its Hf to an inhibitor's C", "shortest_distances_Å": {"its Hf to an inhibitor's C": 2.64, "its Cl to the face's Ti": 2.71}, "height_of_its_Hf_above_the_undisturbed_layer's_highest_heavy_atom_Å": 1.5, "notes_on_the_results": {"doubts": ["The whole precursor binds more strongly once it has entered between the inhibitors, which is listed as a reaction."]}}, "reactions": [{"sort": "scission of its Hf–Cl bond", "equation": "HfCl₄ → HfCl₃* + Cl*"}, {"sort": "an attack across the Si–Si bond that anchors the inhibitor", "equation": "Si–[C₄H₁₂NSi]* + HfCl₄ → Si–HfCl₃* + [C₄H₁₂NSi]Cl*", "outcome": "Its products didn't keep their bonds as DFT relaxed them."}, {"sort": "the whole precursor's entry between the inhibitors, to bind there", "equation": "HfCl₄ → HfCl₄*, between the inhibitors"}], "rates": {"celsius": [150, 250, 350], "gas_pressure_Pa": 10, "log10_collisions_with_a_site_per_second": [4.2, 4.1, 4.1], "the_whole_molecule": {"vibrations": "estimated", "entropy_of_adsorption_J_per_mol_K_at_250_C_and_1_bar": -187, "desorption": {"log10_rate_constant_per_second": {"r²SCAN+rVV10": ["at once", "at once", "at once"], "rev-vdW-DF2": ["at once", "at once", "at once"], "optB88-vdW": ["at once", "at once", "at once"]}}, "log10_share_of_sites_taken_if_it_did_not_react": {"r²SCAN+rVV10": [-9.3, -10.2, -10.7], "rev-vdW-DF2": [-11.1, -11.6, -11.9], "optB88-vdW": [-9.0, -9.9, -10.5], "spread": [2.1, 1.7, 1.4]}}, "reactions": [{"equation": "HfCl₄ → HfCl₃* + Cl*"}, {"equation": "HfCl₄ → HfCl₄*, between the inhibitors"}]}}, "on_the_layer_with_one_molecule_missing": {"the_layer_alone": {"room_above_the_roomiest_site_Å": 4.6, "work_function_eV": 3.26, "dipole_e_Å": 0.53}, "binding": {"value": {"quantity": "adsorption energy of the whole precursor, which is negative where it binds", "eV": {"r²SCAN+rVV10": -3.9, "optB88-vdW": -3.74, "rev-vdW-DF2": -3.62}, "agreement": "The slab's 3 methods with dispersion agree on the sign, and span 0.28 eV, or 7% of r²SCAN+rVV10's value."}, "held_by": "bonding of its Hf to the face's Si and bonding of its Cl to the face's Ti", "shortest_distances_Å": {"its Cl to the face's Ti": 2.44, "its Hf to the face's Si": 2.62}, "height_of_its_Hf_above_the_undisturbed_layer's_highest_heavy_atom_Å": -1.2, "bader_charge_of_the_bound_molecule_e": -0.91, "changes_among_the_surface's_own_bonds": "Si84–Si96 parted", "notes": ["optB88-vdW's values are less sure, since the program warned of the layer alone (density in vacuum).", "rev-vdW-DF2's values are less sure, since the program warned of the layer alone (density in vacuum)."]}, "reactions": [{"sort": "scission of its Hf–Cl bond", "equation": "HfCl₄ → HfCl₃* + Cl*", "outcome": "Its products lie above any top that was found, so it rises to them.", "values": [{"quantity": "reaction energy with all the products on the surface, from the layer and the gas apart", "eV": {"r²SCAN+rVV10": -3.69, "optB88-vdW": -3.56, "rev-vdW-DF2": -3.44}, "agreement": "The slab's 3 methods with dispersion agree on the sign, and span 0.25 eV, or 7% of r²SCAN+rVV10's value."}], "notes": ["optB88-vdW's values are less sure, since the program warned of the layer alone (density in vacuum).", "rev-vdW-DF2's values are less sure, since the program warned of the layer alone (density in vacuum)."], "states": [{"state": "the products on the surface", "energy_eV": -3.69, "lengths_Å": {"Hf124–Cl126": 4.1, "Hf124–Si92": 2.7, "Cl126–Si92": 3.58}, "height_of_its_Hf_above_the_undisturbed_layer's_highest_heavy_atom_Å": -1.2, "other_changes_among_the_surface's_own_bonds": "Si84–Si96 parted", "bonded_neighbours_Å": {"Si92": "Si68 2.45, Si88 2.64, Si82 2.81, Ti55 2.56, Ti74 2.65, Ti79 2.76, Ti76 2.76, Hf124 2.70", "Hf124": "Cl125 2.39, Cl127 2.45, Cl128 2.46, Si82 2.53, Si92 2.70", "Cl126": "Ti79 2.32"}, "bader_charges_e": {"Si92": -0.76, "Hf124": 1.83, "Cl126": -0.69}, "work_function_eV": 3.86, "dipole_e_Å": -0.01}], "positions_Å": {"the products on the surface": "Ti74 2.24 11.68 12.52; Ti76 5.77 8.56 12.50; Ti79 1.35 7.04 12.58; Si82 5.01 11.22 12.42; Si92 3.09 9.17 12.39; Hf124 4.15 10.28 14.61; Cl125 5.43 11.78 15.96; Cl126 1.50 7.17 14.89; Cl127 5.61 8.34 14.98; Cl128 2.02 11.42 15.02"}}], "not_searched": ["No further reaction was searched, since in the learned potential the precursor reacts freely with the face itself."], "note_on_the_rates": "The bound precursor hardly leaves at these temperatures, so its metal is taken up however slowly it then reacts.", "rates": {"celsius": [150, 250, 350], "gas_pressure_Pa": 10, "log10_collisions_with_a_site_per_second": [4.2, 4.1, 4.1], "the_whole_molecule": {"vibrations": "estimated", "entropy_of_adsorption_J_per_mol_K_at_250_C_and_1_bar": -187, "desorption": {"log10_prefactor_per_second_at_250_C": 17.6, "arrhenius_activation_energy_eV_at_250_C": {"r²SCAN+rVV10": 3.79, "rev-vdW-DF2": 3.5, "optB88-vdW": 3.63}, "log10_rate_constant_per_second": {"r²SCAN+rVV10": [-27.5, -18.8, -13.0], "rev-vdW-DF2": [-24.1, -16.1, -10.7], "optB88-vdW": [-25.6, -17.3, -11.7], "spread": [3.4, 2.7, 2.3]}}, "log10_share_of_sites_taken_if_it_did_not_react": {"r²SCAN+rVV10": [0.0, 0.0, 0.0], "rev-vdW-DF2": [0.0, 0.0, 0.0], "optB88-vdW": [0.0, 0.0, 0.0], "spread": [0.0, 0.0, 0.0]}}, "reactions": [{"equation": "HfCl₄ → HfCl₃* + Cl*", "note": "Its energy rises all the way to its products, with no transition state. By r²SCAN+rVV10 at 150 °C its product mostly falls back, so its rate rests on the assumed further step, and would be higher if that is quicker, as when its parts move apart on the metal or one of them desorbs.", "vibrations": "from the clean face and estimated", "log10_rate_of_first_reaching_its_product_per_site_per_second": {"r²SCAN+rVV10": [4.2, 4.1, 4.1], "rev-vdW-DF2": [4.2, 4.1, 4.1], "optB88-vdW": [4.2, 4.1, 4.1], "spread": [0.0, 0.0, 0.0]}, "log10_rate_per_site_per_second": {"r²SCAN+rVV10": [-2.5, -2.0, -1.7], "rev-vdW-DF2": [-2.2, -1.7, -1.5], "optB88-vdW": [-2.1, -1.7, -1.4], "spread": [0.4, 0.3, 0.3]}}]}}, "notes_on_the_results": {"doubts": ["This four-layer slab takes a slight (2×1) distortion, which is calculated and not a measured one."]}, "run_times": ["annealing of the layer with the learned potential PET-MAD and D3(BJ), 2 runs (123 to 150 atoms): 309 to 465 s each on 16 vCPUs (AMD EPYC).", "search for the precursor's poses on the layer with the learned potential PET-MAD and D3(BJ), 2 runs (128 to 155 atoms): 505 to 595 s each on 16 vCPUs (AMD EPYC, Intel Xeon).", "search for the precursor's reaction in the layer with the learned potential PET-MAD and D3(BJ), 3 runs (128 to 155 atoms): 1,959 to 2,957 s each on 16 vCPUs (AMD EPYC, Intel Xeon).", "r²SCAN+rVV10 relaxation of a molecule in the DFT code, with the learned potential PET-MAD choosing the steps (5 atoms): 25 s on 8 vCPUs (AMD EPYC).", "r²SCAN+rVV10 single point of a molecule in the DFT code, with a search for lower electronic states (5 atoms): 30 s on 8 vCPUs (AMD EPYC).", "r²SCAN+rVV10 relaxation, with the learned potential PET-MAD choosing the steps, 9 runs (123 to 155 atoms): 48 to 612 s each on 16 vCPUs (AMD EPYC, Intel Xeon).", "anneals by molecular dynamics, and relaxations with a learned potential, and not DFT, 4 runs (128 to 155 atoms): 78 to 182 s each on one shared H100.", "r²SCAN+rVV10 single point, with a search for lower electronic states, 10 runs (123 to 155 atoms): 672 to 1,911 s each on 16 vCPUs (AMD EPYC, Intel Xeon).", "r²SCAN+rVV10 held relaxation, with the learned potential PET-MAD choosing the steps (155 atoms): 271 s on 16 vCPUs (Intel Xeon).", "r²SCAN+rVV10 search for a saddle in the DFT code, with the learned potential PET-MAD choosing the steps, 2 runs (128 to 155 atoms): 911 to 1,140 s each on 16 vCPUs (AMD EPYC, Intel Xeon).", "rev-vdW-DF2 single point, with a search for lower electronic states, 10 runs (123 to 155 atoms): 260 to 1,053 s each on 16 vCPUs (AMD EPYC, Intel Xeon).", "optB88-vdW single point, with a search for lower electronic states, 10 runs (123 to 155 atoms): 234 to 704 s each on 16 vCPUs (AMD EPYC, Intel Xeon).", "rev-vdW-DF2 single point of a molecule in the DFT code, with a search for lower electronic states (5 atoms): 24 s on 8 vCPUs (AMD EPYC).", "optB88-vdW single point of a molecule in the DFT code, with a search for lower electronic states (5 atoms): 24 s on 8 vCPUs (AMD EPYC)."]}